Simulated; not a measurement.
{"formula": "Zr6CN3", "space_group": "R3", "property": "plasma frequency and Fermi velocity", "method": {"name": "r²SCAN", "program": "The DFT code and BoltzTraP2 26.3.1", "known_error": "In our tests on 28 metals, its plasma frequencies missed the measured ones by 13% in the median and were mostly too high, most of all in the magnets Fe and FeSn, at 1.7 and 2.6 times the measured."}, "notes": ["BoltzTraP2 interpolated the bands from 604 irreducible k-points. The sums over the Fermi surface are at 300 K, without spin–orbit coupling. The plasma frequency is Drude's, unscreened. All electrons are taken to have one mean free path λ, which isn't calculated. Correlations that make electrons heavier are left out."], "values": {"plasma_frequency_eV": 2.55, "rms_fermi_velocity_1e5_m_per_s": 2.43, "resistivity_times_mean_free_path_1e-16_ohm_m2": 20.3, "lowest_plasma_frequency_eV": 2.52, "highest_plasma_frequency_eV": 2.56, "resistivity_times_mean_free_path_along_best_axis_1e-16_ohm_m2": 20.1, "resistivity_times_mean_free_path_along_worst_axis_1e-16_ohm_m2": 20.4}, "structure": {"cell": {"a": 5.675, "c": 15.818}, "sites": [["Zr", "9b", 0.0003, 0.674, 0], ["Zr", "9b", 0.0043, 0.3251, 0.4993], ["C", "3a", 0, 0, 0.0893], ["N", "3a", 0, 0, 0.4106], ["N", "3a", 0, 0, 0.588], ["N", "3a", 0, 0, 0.911]], "relaxed_in": "r²SCAN", "starting_structure": "a calculated one from the Alexandria database"}, "ground_state": {"method": "r²SCAN", "program": "dft", "energy_above_hull_meV_per_atom": 86, "magnetic_order": "none"}, "notes_on_the_results": {"notes": ["The plasma frequency is 2.56 eV in the ab plane and 2.52 along c, with a root mean square of 2.55. On their own k-mesh, these sums have 0.62 states per eV and atom at the Fermi level.", "The resistivity times λ is 20.4 × 10⁻¹⁶ Ω m² in the ab plane and 20.1 along c, with a harmonic mean of 20.3."]}, "run_times": {"this_property": ["r²SCAN single point with band energies, 5 runs (10 atoms, 7×7×7 k-mesh): from 10 s (bands at 78 k-points) to 24 s (bands at 604 k-points) on 16 vCPUs (AMD EPYC), summing to 88 s.", "BoltzTraP2, band interpolation and Boltzmann transport, 3 runs (10 atoms): from 5 s (6 bands, 78 irreducible k-points) to 6 s (7 bands, 604 irreducible k-points) on 4 vCPUs (AMD EPYC), summing to 16 s.", "Together these used 25 vCPU-minutes."]}}